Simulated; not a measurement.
{"formula": "NbSbO5", "space_group": "C2/c", "property": "electric field gradients and quadrupole couplings", "method": {"name": "r²SCAN", "program": "dft", "known_error": "In our tests on 74 crystals, 83 quadrupole couplings of various elements lay typically 10% from the measured ones, and within 25% four times in five, though small ones can be far off."}, "notes": ["The gradients are for atoms at rest. Vzz is the tensor's principal value of largest size. A coupling is the size of eQVzz/h, for the isotope's tabulated quadrupole moment Q (Stone, IAEA, INDC(NDS)-0833, 2021). A site's number counts its element's sites in the structure's order.", "Spin–orbit coupling is left out, which can move the gradients at and beside Sb. In our tests it moved some heavy elements' by next to nothing, and Bi's in Bi₂Se₃ by over half.", "The remaining notes are on the crystal's structure and ground state.", "The gap in r²SCAN is typically 20 to 30% too narrow, by our tests."], "caution": "Some of these results are doubtful; see the notes after them.", "structure": {"cell": {"a": 8.438, "b": 6.194, "c": 7.24, "beta": 115.18}, "sites": [["Nb", "4e", 0, 0.4706, 0.25], ["Sb", "4a", 0, 0, 0], ["O", "4e", 0, 0.1238, 0.25], ["O", "8f", 0.0139, 0.3111, 0.9551], ["O", "8f", 0.2472, 0.4673, 0.3657]], "relaxed_in": "r²SCAN", "starting_structure": "a calculated one from the Alexandria database"}, "values": {"sites": {"Nb": {"Vzz_1e21_V_per_m2": -23.9, "asymmetry": 0.49, "isotope": "93Nb", "quadrupole_coupling_size_MHz": 185, "highest_NQR_line_MHz": 30.2}, "Sb": {"Vzz_1e21_V_per_m2": 9.01, "asymmetry": 0.72, "Vzz_axis": "at 88° to its shortest bond (to O)", "isotope": "121Sb", "quadrupole_coupling_size_MHz": 118, "highest_NQR_line_MHz": 32.8}, "O1": {"Vzz_1e21_V_per_m2": -11.4, "asymmetry": 0.3, "isotope": "17O", "quadrupole_coupling_size_MHz": 7.06, "highest_NQR_line_MHz": 2.08}, "O2": {"Vzz_1e21_V_per_m2": -9.17, "asymmetry": 0.89, "isotope": "17O", "quadrupole_coupling_size_MHz": 5.68, "highest_NQR_line_MHz": 1.53}, "O3": {"Vzz_1e21_V_per_m2": 7.96, "asymmetry": 0.14, "isotope": "17O", "quadrupole_coupling_size_MHz": 4.93, "highest_NQR_line_MHz": 1.47}}}, "ground_state": {"method": "r²SCAN", "program": "dft", "energy_above_hull_meV_per_atom": 23, "magnetic_order": "none"}, "notes_on_the_results": {"notes": ["By Löwdin's projections, Sb's p orbital along the axis of Vzz holds 0.56 electrons, and the two across it 0.58 each on average. These counts move charge from anions to cations, so they compare only between sites with like neighbours, and to about 0.03 electron. In our tests an imbalance of under 0.2 electron followed the gradient poorly.", "Where the asymmetry is near 1, Vzz's sign and axis say little.", "The remaining notes are on the crystal's structure and ground state.", "The crystal lies 23 meV per atom above another structure of this formula, one from our own calculations in space group P-1."]}, "run_times": {"this_property": ["r²SCAN single point with electric field gradients (14 atoms, 245 k-points): 21 s on 4 vCPUs (AMD EPYC).", "r²SCAN single point (14 atoms, 245 k-points): 25 s on 4 vCPUs (AMD EPYC).", "Together these used 3.1 vCPU-minutes."]}}